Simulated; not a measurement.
{"formula": "Li3CoMn2O6", "space_group": "C2", "property": "band gap", "method": {"name": "HSE06, without phonons or spin–orbit coupling", "program": "dft", "known_error": "In our tests on 44 magnetic insulators of 3d metals, HSE06 missed the measured gap, mostly an edge of absorption, by 0.7 eV on average, and was usually too wide."}, "notes": ["Whether the gap is direct is judged in the zone of the magnetic cell, which is twice as large as the crystal's primitive cell and folds its bands.", "Excitations within a partly filled d shell can absorb light far below this gap.", "The remaining notes are on the crystal's structure and ground state.", "r²SCAN+U can choose the wrong magnetic order, or give one to a crystal that really has none."], "structure": {"cell": {"a": 5.184, "b": 8.634, "c": 5.141, "beta": 111.93}, "sites": [["Li", "2a", 0, 0, 0], ["Li", "2a", 0, 0.3307, 0], ["Li", "2a", 0, 0.6684, 0], ["Co", "2b", 0, 0.4992, 0.5], ["Mn", "2b", 0, 0.1708, 0.5], ["Mn", "2b", 0, 0.8381, 0.5], ["O", "4c", 0.2213, 0.005, 0.7291], ["O", "4c", 0.2327, 0.3215, 0.7418], ["O", "4c", 0.2407, 0.1767, 0.2881]], "relaxed_in": "r²SCAN+U (U = 2.3 eV on Co and 1.7 eV on Mn)", "starting_structure": "a calculated one from the Materials Project"}, "values": {"band_gap_eV": 2.68, "gap_type": "indirect", "least_direct_gap_eV": 2.73, "sizes_of_the_largest_moments_within_atomic_spheres_μB": {"Mn": 3.33, "Co": 2.6, "O": 0.11}}, "ground_state": {"method": "r²SCAN+U", "program": "dft", "energy_above_hull_meV_per_atom": 26, "band_gap_eV": 1.38, "magnetic_order": "antiferromagnetic"}, "run_times": {"this_property": ["HSE06 single point with band energies (24 atoms, 32 k-points, bands at 3 k-points, spin-polarised): 2.4 min on 16 vCPUs (Intel Xeon)."]}}